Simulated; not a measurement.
{"formula": "Sc5Au4In", "space_group": "P4/mmm", "property": "Mössbauer parameters", "of": {"nucleus": "197Au"}, "method": {"name": "r²SCAN", "program": "dft", "known_error": "Those of linear gold(I) were 11 to 38% too small, and those of square-planar gold(III) up to 1.9 mm/s off, most of all where the measured one is near zero."}, "notes": ["Spin–orbit coupling is left out, which can move the gradients at and beside Au and In. In our tests it moved some heavy elements' by next to nothing, and Bi's in Bi₂Se₃ by over half.", "The line was fitted to shifts from −1.47 to +2.45 mm/s, so one outside that range may be further off."], "structure": {"cell": {"a": 3.379, "c": 17.515}, "sites": [["Sc", "1a", 0, 0, 0], ["Sc", "2g", 0, 0, 0.1938], ["Sc", "2g", 0, 0, 0.3867], ["Au", "2h", 0.5, 0.5, 0.0961], ["Au", "2h", 0.5, 0.5, 0.2922], ["In", "1d", 0.5, 0.5, 0.5]], "relaxed_in": "r²SCAN", "starting_structure": "a calculated one from the Alexandria database"}, "values": {"sites": {"Au1": {"isomer_shift_mm_per_s": null, "quadrupole_splitting_mm_per_s": -0.2, "Vzz_1e21_V_per_m2": -1.89, "asymmetry": 0, "Vzz_axis": "along c"}, "Au2": {"isomer_shift_mm_per_s": null, "quadrupole_splitting_mm_per_s": 0.27, "Vzz_1e21_V_per_m2": 2.5, "asymmetry": 0, "Vzz_axis": "along c"}}}, "ground_state": {"method": "r²SCAN", "program": "dft", "energy_above_hull_meV_per_atom": 13, "magnetic_order": "none"}, "notes_on_the_results": {"notes": ["The parameters are for atoms at rest. Velocities are for the γ ray of 77.3 keV. The splitting has the sign of eQVzz, for the ground level's tabulated quadrupole moment Q of +547 mb (Stone, IAEA, INDC(NDS)-0833, 2021). A site's number counts its element's sites in the structure's order.", "At Au1 the isomer shift comes out as +5.68 mm/s.", "At Au2 the isomer shift comes out as +5.68 mm/s.", "By Löwdin's projections in the DFT code, Au1's d orbitals hold 9.60 electrons, and dxy + dx²−y² − (dxz + dyz)/2 − dz² is 0.00, with z along the axis of Vzz; Au2's d orbitals hold 9.60 electrons, and dxy + dx²−y² − (dxz + dyz)/2 − dz² is −0.01, with z along the axis of Vzz. These counts move charge from anions to cations, so they compare only between sites with like neighbours, and to about 0.03 electron. A positive imbalance makes Vzz more positive, but uneven p orbitals, which aren't counted, often outweigh it.", "The isomer shift is against a source in Pt, from the density at the nucleus by a straight line that is fitted to the measured shifts of 12 sites. It misses those by nearly a fifth of their range, so the shift isn't given as a value."]}, "run_times": {"this_property": ["r²SCAN single point with electric field gradients (10 atoms, 1,944 k-points): 88 s on 4 vCPUs (Intel Xeon).", "r²SCAN single point with electric field gradients on a coarser k-mesh as a check (10 atoms, 1,014 k-points): 56 s on 4 vCPUs (Intel Xeon).", "r²SCAN single point (10 atoms, 484 k-points): 25 s on 4 vCPUs (AMD EPYC).", "Together these used 11 vCPU-minutes."]}}